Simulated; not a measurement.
{"formula": "YSc4Ag5", "space_group": "P4/mmm", "property": "Bader charges", "method": {"name": "r²SCAN, with Bader's analysis of the density", "program": "our DFT code", "known_error": "In our tests on over 100 crystals, our DFT code's and VASP's mean charges of an element differed by 0.01 e in the median, and by about 0.3 e at most, in perchlorates, where our DFT code's match a calculation with all the electrons."}, "notes": ["A Bader charge is not an oxidation state: in a salt it's usually smaller, and in an alloy it also counts how the atoms share the space.", "Our own script averages the atoms' charges, and gives any maximum of the density on a bond between two like atoms of a non-metal or metalloid to those atoms.", "Electrons between the atoms, as in an electride, count as an atom's unless the density has a maximum there."], "values": {"mean_charges_e": {"Y": 1.56, "Sc": 1.55, "Ag": -1.55}, "mean_basin_volumes_Å3": {"Y": 17.1, "Sc": 12.2, "Ag": 28.2}}, "structure": {"cell": {"a": 3.453, "c": 17.326}, "sites": [["Y", "1a", 0, 0, 0], ["Sc", "2g", 0, 0, 0.2078], ["Sc", "2g", 0, 0, 0.4027], ["Ag", "1d", 0.5, 0.5, 0.5], ["Ag", "2h", 0.5, 0.5, 0.1149], ["Ag", "2h", 0.5, 0.5, 0.3045]], "relaxed_in": "r²SCAN", "starting_structure": "a calculated one from the Alexandria database"}, "ground_state": {"method": "r²SCAN", "program": "our DFT code", "energy_above_hull_meV_per_atom": 6, "magnetic_order": "none"}, "run_times": {"this_property": ["Our DFT code, r²SCAN single point with Bader charges (10 atoms, 392 k-points): 32 s on 4 vCPUs (AMD EPYC)."]}}